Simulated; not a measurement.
{"formula": "CoIr", "space_group": "C2/m", "property": "magnetic ground state among collinear orders", "method": {"name": "r²SCAN", "program": "dft", "known_error": "On metals of V to Ni other than oxides and halides in our tests, it told rightly whether a magnet has a net moment or is an antiferromagnet in 82 of 96, made strong magnets' net moments 14% too large on average, and gave moments to 13 of 22 that have no magnetic order. Its competing phases and elements may have used one too. Put on one zero, their energies agreed within 0.13 meV per atom in nine of ten, but about one magnetic run in fifty ended in another state."}, "notes": ["The moments are spins alone, and a site's is that within a sphere whose radius is about 0.4 of its atom's shortest bond.", "The values with spin–orbit coupling rest on a further run, with no atom moved and the spins started along c. All the others leave it out.", "Moments that are too large can reverse the polarisation's sign, as they do in iron.", "r²SCAN puts the magnetic metals Cr, Fe and Co too low in energy beside many of their compounds, so one that has been made can seem unstable, most of all where that element is among its competing phases.", "In our tests r²SCAN made most magnetic metals' net moments too large, a few by over half. A weak moment can be several times too large, and even a large one may not be real."], "caution": "Some of these results are doubtful; see the notes after them.", "structure": {"cell": {"a": 9.545, "b": 2.675, "c": 4.535, "beta": 117.83}, "sites": [["Co", "4i", 0.1287, 0, 0.2965], ["Ir", "4i", 0.3765, 0, 0.2068]], "relaxed_in": "r²SCAN", "starting_structure": "a calculated one from the Alexandria database"}, "values": {"magnetic_order": "ferromagnetic", "kind_of_order_is_decided_in_this_method": true, "net_moment_μB_per_formula_unit": 2.54, "magnetisation_T": 1.16, "site_moments_μB": {"Co": 2.12, "Ir": 0.55}, "spin_polarisation_at_fermi_level_percent": -19, "with_spin_orbit": {"sizes_of_spin_moments_μB": {"Co": 2.09, "Ir": 0.52}, "net_spin_moment_μB_per_formula_unit": 2.48}, "without_it_on_the_same_k_points": {"sizes_of_spin_moments_μB": {"Co": 2.12, "Ir": 0.55}, "net_spin_moment_μB_per_formula_unit": 2.54}, "list_of_orders": [{"order": "parallel spins", "energy_meV_per_magnetic_atom": 0}, {"order": "spins opposed in none of the Co–Co pairs at 2.57 Å, none at 2.67 Å and half at 3.70 Å", "energy_meV_per_magnetic_atom": 19.8}, {"order": "spins opposed in none of the Co–Co pairs at 2.57 Å, 1/3 at 2.67 Å and none at 3.70 Å", "energy_meV_per_magnetic_atom": 42}, {"order": "spins opposed in none of the Co–Co pairs at 2.57 Å, none at 2.67 Å and all at 3.70 Å", "energy_meV_per_magnetic_atom": 57}, {"order": "spins opposed in all of the Co–Co pairs at 2.57 Å, 1/3 at 2.67 Å and none at 3.70 Å", "energy_meV_per_magnetic_atom": 123}]}, "ground_state": {"method": "r²SCAN", "program": "dft", "energy_above_hull_meV_per_atom": 11}, "notes_on_the_results": {"notes": ["By their coarse meshes of k-points, the list's energies can be several meV off.", "The polarisation is averaged over about 0.1 eV, and is negative since it favours the minority spin.", "This is the lowest state found from 15 collinear starts. The list's distances and energies, per Co, are from rougher runs with fewer k-points, on the structure relaxed from parallel spins. With the two compared states relaxed and with the full k-points, the best other state of short period lies 28 meV per Co higher. An order that turns over less often, as with two layers up and two down, lies closer to parallel spins, at +17.7 meV per Co with the full k-points, but isn't counted as the best other state. The list leaves out further states, from +96 up."]}}